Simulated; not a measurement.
{"formula": "PdGa", "space_group": "P2_13", "property": "relaxed structure and ground state", "method": {"name": "r²SCANh", "program": "dft", "in_general": "The crystal is relaxed with density functional theory in a plane-wave PAW code, using r²SCANh, a hybrid of r²SCAN with a tenth of exact exchange, with spin. DFT starts from a learned potential's guess (PET-MAD or PET-OMat) where that lies near the starting structure, and from the starting structure too where the guess goes far. A few collinear magnetic orders are tried wherever a moment survives, and the relaxation keeps the starting symmetry unless such an order lowers it. All this is at 0 K, for perfectly ordered crystals, without zero-point energy, spin–orbit coupling, a Hubbard U or long-range dispersion forces. Here r²SCAN relaxes each crystal first and searches its magnetic orders. r²SCANh then relaxes it again on a coarser k-mesh, and its energy is corrected to the usual mesh by the change that r²SCAN shows between the two. That leaves an error of about 2 meV per atom in an insulator, and up to 20 in a metal. Where both functionals give a crystal no moments and a gap of over 0.15 eV, and r²SCAN shows that the coarser mesh displaces its structure, that is corrected in the same way."}, "notes": ["r²SCANh began from r²SCAN's result, and ran on a coarser k-mesh. Its energy is corrected to the usual mesh by the change that r²SCAN shows between the two, which in a metal leaves it uncertain by 5 to 20 meV per atom."], "structure": {"cell": {"a": 4.892}, "sites": [["Pd", "4a", 0.3584, 0.3584, 0.3584], ["Ga", "4a", 0.6573, 0.6573, 0.6573]], "relaxed_in": "r²SCANh", "starting_structure": "a measured one from the Crystallography Open Database", "before_relaxation": {"space_group": "P2_13", "cell": {"a": 4.897}, "sites": [["Pd", "4a", 0.3576, 0.3576, 0.3576], ["Ga", "4a", 0.657, 0.657, 0.657]]}}, "values": {"volume_Å3_per_atom": 14.63, "density_g_per_cm3": 9.99, "formation_energy_eV_per_atom": -0.725, "band_gap_eV": 0.0, "magnetic_order": "none"}, "measured": ["Measured at 295 K: a = 4.897 Å (Armbrüster et al., Zeitschrift für Kristallographie - New Crystal Structures 225, 617, 2010; COD 8103055). The relaxed volume is 0.3% smaller. In the measured cell, the relaxed fractional coordinates put every atom within 0.01 Å of its measured place."], "notes_on_the_results": {"notes": ["Relaxed PdGa: space group P2_13, 8 atoms in the primitive cell, 14.63 Å³ per atom, 9.99 g/cm³", "Neighbours: Pd has 7 Ga (1 at 2.53, 3 at 2.57 and 3 at 2.71 Å) and 6 Pd at 3.00 Å. Ga has 7 Pd (1 at 2.53, 3 at 2.57 and 3 at 2.71 Å) and 6 Ga at 3.03 Å.", "Formation energy: −0.725 eV per atom, from fcc Pd (space group Fm-3m, ferromagnetic in the lowest state that our search found in r²SCANh, unlike the real metal) and α-Ga (space group Cmce).", "Magnetism: no moments. No lower state with moments came from a search in r²SCAN, or from a start with high spins in r²SCANh.", "r²SCAN had relaxed the crystal to 14.75 Å³ per atom.", "Band gap (r²SCANh): none, so it is a metal."]}, "run_times": {"this_calculation": ["r²SCAN single point, 7 runs (8 atoms): from 3 s (5×5×5 k-mesh) to 51 s (250 k-points, spin-polarised, light settings) on 4 vCPUs, summing to 2.5 min.", "r²SCAN relaxation (8 atoms, 432 k-points, 6 steps): 86 s on 4 vCPUs (Intel Xeon).", "r²SCANh single point, 3 runs (8 atoms, 5×5×5 k-mesh): from 17 s to 2.1 min (spin-polarised) on 16 vCPUs (AMD EPYC), summing to 3.1 min.", "r²SCANh relaxation (8 atoms, 5×5×5 k-mesh, 4 steps): 59 s on 16 vCPUs (AMD EPYC).", "Together these used 81 vCPU-minutes."]}}